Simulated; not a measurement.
{"formula": "Lu2NiMnO6", "space_group": "P2_1/c", "property": "electric field gradients and quadrupole couplings", "method": {"name": "r²SCAN+U (U = 2.4 eV on Ni and 1.7 eV on Mn)", "program": "our DFT code", "known_error": "In our tests on 74 crystals, none a known magnet or with a U, 83 quadrupole couplings lay typically 10% from the measured ones, but small ones can be far off, and in four salts with nearly degenerate d orbitals Fe's Mössbauer splittings were mostly 1.6 to 3 times too large."}, "notes": ["The gradients are for atoms at rest. Vzz is the tensor's principal value of largest size. A coupling is the size of eQVzz/h, for the isotope's tabulated quadrupole moment Q (Stone, IAEA, INDC(NDS)-0833, 2021). A site's number counts its element's sites in the structure's order.", "Spin–orbit coupling is left out, which can move the gradients at and beside Lu. In our tests it moved some heavy elements' by next to nothing, and Bi's in Bi₂Se₃ by over half.", "The gradient at Ni is less sure than the known error says. In our repeats of gradients over 0.3 × 10²¹ V/m² that passed our other checks, our DFT code's and VASP's sizes differed by over a quarter at 17 of 48 sites of Ni and 12 of 44 of Ir, against 4% of all others.", "The gradients are those of the magnetic state, whose order, uneven filling of the orbitals or slight distortion can give a site a gradient or an asymmetry that the structure's symmetry forbids. Where it makes a site's atoms differ, the largest is given. An NQR line leaves out the hyperfine field of that order, which would split it.", "The remaining notes are on the crystal's structure and ground state.", "In our tests on oxides, the gap in r²SCAN with a U missed measured ones by 0.5 eV on average, and was about as often too wide as too narrow.", "r²SCAN+U can choose the wrong magnetic order, or give one to a crystal that really has none."], "caution": "Some of these results are doubtful; see the notes after them.", "values": {"sites": {"Lu": {"Vzz_1e21_V_per_m2": -18.3, "asymmetry": 0.56, "isotope": "175Lu", "quadrupole_coupling_size_MHz": 1547, "highest_NQR_line_MHz": 321}, "Ni": {"Vzz_1e21_V_per_m2": -1.13, "asymmetry": 0.86, "isotope": "61Ni", "quadrupole_coupling_size_MHz": 4.42, "highest_NQR_line_MHz": 2.47}, "Mn": {"Vzz_1e21_V_per_m2": 1.32, "asymmetry": 0.37, "Vzz_axis": "towards a neighbouring O", "isotope": "55Mn", "quadrupole_coupling_size_MHz": 10.5, "highest_NQR_line_MHz": 3.07}, "O1": {"Vzz_1e21_V_per_m2": 7.02, "asymmetry": 0.24, "isotope": "17O", "quadrupole_coupling_size_MHz": 4.35, "highest_NQR_line_MHz": 1.29}, "O2": {"Vzz_1e21_V_per_m2": 7.55, "asymmetry": 0.26, "isotope": "17O", "quadrupole_coupling_size_MHz": 4.68, "highest_NQR_line_MHz": 1.38}, "O3": {"Vzz_1e21_V_per_m2": 7.21, "asymmetry": 0.28, "isotope": "17O", "quadrupole_coupling_size_MHz": 4.46, "highest_NQR_line_MHz": 1.32}}}, "structure": {"cell": {"a": 5.146, "b": 5.508, "c": 8.991, "beta": 124.28}, "sites": [["Lu", "4e", 0.2266, 0.075, 0.7485], ["Ni", "2a", 0, 0, 0], ["Mn", "2d", 0.5, 0, 0.5], ["O", "4e", 0.1429, 0.1843, 0.4443], ["O", "4e", 0.26, 0.7053, 0.4381], ["O", "4e", 0.3763, 0.0422, 0.2585]], "relaxed_in": "r²SCAN+U (U = 2.4 eV on Ni and 1.7 eV on Mn)", "starting_structure": "a calculated one from the Open Quantum Materials Database"}, "ground_state": {"method": "r²SCAN+U", "program": "our DFT code", "energy_above_hull_meV_per_atom": 0, "magnetic_order": "ferromagnetic"}, "notes_on_the_results": {"notes": ["By Löwdin's projections, Mn's d orbitals hold 4.99 electrons, and dxy + dx²−y² − (dxz + dyz)/2 − dz² is +0.01, with z along the axis of Vzz. These counts move charge from anions to cations, so they compare only between sites with like neighbours, and to about 0.03 electron. A positive imbalance makes Vzz more positive, but uneven p orbitals, which aren't counted, often outweigh it.", "Where the asymmetry is near 1, Vzz's sign and axis say little."]}, "run_times": {"this_property": ["Our DFT code, r²SCAN+U single point with electric field gradients (20 atoms, 200 k-points, spin-polarised): 52 s on 16 vCPUs (AMD EPYC).", "Our DFT code, r²SCAN+U single point (20 atoms, 200 k-points, spin-polarised): 76 s on 16 vCPUs (AMD EPYC).", "Together these used 34 vCPU-minutes."]}}